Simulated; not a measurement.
{"formula": "Li7US6", "space_group": "R3", "property": "magnetic ground state among collinear orders", "method": {"name": "r²SCAN", "program": "dft", "known_error": "On compounds of Ce, Yb and the actinides in our tests, it told rightly whether a magnet has a net moment or is an antiferromagnet in 29 of 41, and gave moments to 30 of 43 that have no magnetic order. Its competing phases and elements may have used any of our builds. Put on one zero, their energies agreed within 0.13 meV per atom in nine of ten, but about one magnetic run in fifty ended in another state."}, "notes": ["The moments are spins alone, and a site's is that within a sphere whose radius is about 0.4 of its atom's shortest bond.", "A label such as S1 counts that element's sites, in the structure's order.", "The values with spin–orbit coupling rest on a further run, with no atom moved and the spins started along c. All the others leave it out. A small change in an actinide's spin doesn't show that the coupling matters little.", "A partly filled 5f shell has several states in r²SCAN, and a calculation can end in one that is up to 0.1 eV per atom above the lowest, with another gap and another ranking of the magnetic orders.", "The moments on uranium are the spins alone, without the orbital moment, which opposes the spin and is usually as large or larger. The real moments on uranium, and their order, may be quite different, or they may vanish.", "r²SCAN puts the filled 5f levels of uranium too high and the empty ones too low, so the real gap may be much wider than r²SCAN's.", "With spin–orbit coupling a gap in r²SCAN is usually too narrow, so it needn't be nearer the real one than the gap without."], "caution": "Some of these results are doubtful; see the notes after them.", "values": {"magnetic_order": "antiferromagnetic", "kind_of_order_is_decided_in_this_method": true, "net_moment_μB_per_formula_unit": 0.0, "site_moments_μB": {"U": [1.18, -1.18], "S1": [0.04, -0.04], "S2": [0.04, -0.04]}, "with_spin_orbit": {"sizes_of_spin_moments_μB": {"U": 1.08}}, "without_it_on_the_same_k_points": {"sizes_of_spin_moments_μB": {"U": 1.18}}, "list_of_orders": [{"order": "the ground state's order (spins opposed in none of the U–U pairs at 6.94 Å and all at 7.41 Å)", "energy_meV_per_magnetic_atom": -1.3}, {"order": "spins opposed in 2/3 of the U–U pairs at 6.94 Å and 2/3 at 7.41 Å", "energy_meV_per_magnetic_atom": -0.9}, {"order": "spins opposed in 2/3 of the U–U pairs at 6.94 Å and 1/3 at 7.41 Å", "energy_meV_per_magnetic_atom": -0.5}, {"order": "parallel spins", "energy_meV_per_magnetic_atom": 0}]}, "structure": {"cell": {"a": 6.94, "c": 18.705}, "sites": [["Li", "3a", 0, 0, 0], ["Li", "9b", 0.0056, 0.7092, 0.5549], ["Li", "9b", 0.0081, 0.3685, 0.4581], ["U", "3a", 0, 0, 0.34], ["S", "9b", 0.0324, 0.6759, 0.0887], ["S", "9b", 0.0387, 0.3427, 0.9247]], "relaxed_in": "r²SCAN", "starting_structure": "a calculated one from the Alexandria database"}, "ground_state": {"method": "r²SCAN", "program": "dft", "energy_above_hull_meV_per_atom": 19}, "notes_on_the_results": {"notes": ["By their coarse meshes of k-points, the list's energies can be several meV off.", "Spins are parallel out to 6.94 Å, and opposed in all of the U–U pairs at 7.41 Å and in all at 10.15 Å. The spins form alternating (001) layers, 6.2 Å apart. With its spins parallel, the net moment is 1.00 μB per formula unit, which counts the spin outside the spheres too.", "This is the lowest state found from five collinear starts. The list's distances and energies, per U, are from rougher runs with fewer k-points, on the structure relaxed from parallel spins. With the full k-points, and relaxed only where that promised a gain, this state lies 1.3 meV per U below parallel spins. Relaxing this order promised next to no gain, so its structure is the one to which the parallel start relaxed. The list leaves out the state without moments, which lies at +661."]}}